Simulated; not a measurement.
{"formula": "Ni2TiSn", "space_group": "Fm-3m", "property": "band gap", "method": {"name": "HSE06, without phonons or spin–orbit coupling", "program": "dft", "known_error": "In our tests HSE06 closed several narrow gaps, of up to 0.3 eV, and an optical one of 0.75 eV. A zero can also be false where the real crystal has a lower symmetry."}, "values": {"band_gap_eV": 0.0, "band_gap_with_spin_orbit_eV": null}, "measured": ["Measured: band gap 0 eV (Heusler, a metal, no gap)."], "structure": {"cell": {"a": 6.067}, "sites": [["Ni", "8c", 0.25, 0.25, 0.25], ["Ti", "4a", 0, 0, 0], ["Sn", "4b", 0.5, 0.5, 0.5]], "relaxed_in": "r²SCAN", "starting_structure": "a measured one from the Crystallography Open Database"}, "ground_state": {"method": "r²SCAN", "program": "dft", "energy_above_hull_meV_per_atom": 55, "band_gap_eV": 0.0, "band_gap_with_spin_orbit_eV": 0.0, "magnetic_order": "none"}, "notes_on_the_results": {"notes": ["HSE06 with spin–orbit coupling wasn't run, since so plain a metal would have no gap with it either."]}, "run_times": {"this_property": ["HSE06 single point with band energies (4 atoms, 7×7×7 k-mesh, bands at 5 k-points): 37 s on 16 vCPUs (Intel Xeon)."]}}